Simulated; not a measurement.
{"formula": "Ba2InSbSe5", "space_group": "Cmc2_1", "property": "an insulator's quasiparticle gap, as photoemission measures it", "method": {"name": "G₀W₀, starting from the crystal as relaxed in r²SCAN+rVV10", "program": "dft", "settings": {"start": "HSE06"}, "as_run": ["G₀W₀ from HSE06, by the DFT code, on the structure that r²SCAN+rVV10 relaxed in the DFT code, with the screening's full dependence on frequency and without spin–orbit coupling or phonons."], "by_quantity": ["band gap, least direct gap: G₀W₀ from HSE06"], "in_general": "One step of many-body perturbation theory corrects a starting functional's band edges for screened exchange and correlation. Excitons, phonons and spin–orbit coupling, which usually lower absorption edges, are left out. Started from r²SCAN it averaged 0.1 eV above 24 simple solids' measured gaps, and started from HSE06 0.3, scattering by 0.2. From r²SCAN, shallow filled d levels left gaps too narrow, by 1.4 eV in CuCl and 0.5 in ZnO, probably partly because our basis is incomplete. The DFT code calculates the quasiparticle levels. Our own scripts extrapolate them in plane waves and k-points, interpolate the corrections onto the crystal's denser bands, and for heavy atoms may estimate spin–orbit coupling from its effect in r²SCAN."}, "notes": ["G₀W₀ from HSE06, by the DFT code, on the structure that r²SCAN+rVV10 relaxed in the DFT code, with the screening's full dependence on frequency and without spin–orbit coupling or phonons."], "caution": "Some of these results are doubtful; see the notes after them.", "structure": {"cell": {"a": 4.304, "b": 19.022, "c": 13.157}, "sites": [["Ba", "4a", 0, 0.1134, 0], ["Ba", "4a", 0, 0.1297, 0.3788], ["In", "4a", 0, 0.4393, 0.2418], ["Sb", "4a", 0, 0.218, 0.6658], ["Se", "4a", 0, 0.0439, 0.6306], ["Se", "4a", 0, 0.2836, 0.0252], ["Se", "4a", 0, 0.3104, 0.3213], ["Se", "4a", 0, 0.3545, 0.687], ["Se", "4a", 0, 0.4963, 0.9121]], "relaxed_in": "r²SCAN+rVV10", "starting_structure": "a measured one from the Crystallography Open Database"}, "values": {"band_gap_by_G₀W₀_from_HSE06_in_eV": 1.91, "least_direct_gap_by_G₀W₀_from_HSE06_in_eV": 2.44, "excess_of_the_least_direct_gap_over_the_band_gap_by_G₀W₀_from_HSE06_in_eV": 0.54}, "notes_on_the_results": {"notes": ["Band gap by G₀W₀: 1.91 eV, indirect, from a point near k = (0.27, 0.95, 0.01) to Γ. The least direct gap is 2.44 eV, at Γ. Here k is in the reciprocal axes of the conventional cell.", "In HSE06, G₀W₀'s two edge states lie 1.48 eV apart. With bare exact exchange in place of HSE06's exchange and correlation they would lie 6.2 eV apart, so screening takes back 4.3 eV. The quasiparticles' weights Z are 0.78 at the top and 0.81 at the bottom.", "Convergence: 10 k-points, with the screening and the empty bands cut off at 100 eV, give an unconverged 1.82 eV. Extrapolating the mesh, from 5 and 10 points, changes that by +0.02 eV. Extrapolating the basis, by runs with harder PAW files and cutoffs of up to 260 eV on a coarser mesh, from r²SCAN, and by a remainder that is fitted to higher cutoffs in small cells, changes it by +0.07 eV. An edge lies between the mesh's points, where the correction is interpolated. The numerical error is about ±0.06 eV, mostly from the basis.", "Spin–orbit coupling narrows r²SCAN's gap by 0.02 eV."], "on_the_method": {"caveats": ["An edge lies between the mesh's points, where the correction is interpolated. The numerical error is about ±0.06 eV, mostly from the basis."], "uncertainty_of_the_calculation": {"band gap": "0.06 eV"}}}, "run_times": {"this_calculation": ["G₀W₀@HSE06 quasiparticle energies with their ground state, 2 runs (18 atoms, 1,351 bands, 100 eV screening cutoff): 1.8 min (5 k-points) and 2.5 min (10 k-points) on 16 vCPUs (AMD EPYC).", "G₀W₀@r²SCAN quasiparticle energies with their ground state, 2 runs (18 atoms, 3 k-points): 60 s (1,351 bands, 100 eV screening cutoff) and 1.7 min (1,458 bands, 105 eV screening cutoff) on 4 vCPUs (Intel Xeon).", "G₀W₀@r²SCAN quasiparticle energies with their ground state (18 atoms, 3 k-points, 2,734 bands, 165 eV screening cutoff): 5.9 min on 16 vCPUs (AMD EPYC).", "G₀W₀@r²SCAN quasiparticle energies with their ground state (18 atoms, 3 k-points, 5,269 bands, 260 eV screening cutoff): 3.2 min on 60 vCPUs (AMD EPYC).", "r²SCAN+rVV10 single point with band energies (18 atoms, 20 k-points, bands at 3 k-points): 45 s on 4 vCPUs (Intel Xeon).", "r²SCAN single point, 2 runs (18 atoms): 50 s (20 k-points) and 2.4 min (80 k-points) on 4 vCPUs (Intel Xeon).", "r²SCAN single point with band energies, 2 runs (18 atoms, 20 k-points): 12 s (bands at 21 k-points) and 18 s (bands at 49 k-points) on 16 vCPUs (AMD EPYC).", "r²SCAN single point with band energies, 2 runs (18 atoms, 20 k-points): 61 s (bands at 2 k-points) and 2.0 min (bands at 17 k-points) on 4 vCPUs (Intel Xeon).", "r²SCAN+SOC single point with band energies (18 atoms, 20 k-points, with a search for the band edges over many further k-points): 68 s on 16 vCPUs (AMD EPYC).", "Together these used 6.9 vCPU-hours."]}}